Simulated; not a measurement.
{"formula": "MnRh4Zn5", "space_group": "C2/m", "property": "altermagnetism and spin splitting", "method": {"name": "r²SCAN", "program": "dft", "known_error": "Its classing of a given order agreed with a second analysis for all 137 antiferromagnets in our tests, so it is as sure as the calculated order and structure."}, "notes": ["The remaining notes are on the crystal's structure and ground state.", "r²SCAN can give a metal moments that are too large, or that the real one lacks, and can choose the wrong order."], "structure": {"cell": {"a": 12.869, "b": 4.224, "c": 5.18, "beta": 106.77}, "sites": [["Mn", "2a", 0, 0, 0], ["Rh", "4i", 0.2003, 0, 0.3014], ["Rh", "4i", 0.4041, 0, 0.1276], ["Zn", "2c", 0, 0, 0.5], ["Zn", "4i", 0.2043, 0, 0.8069], ["Zn", "4i", 0.3962, 0, 0.6202]], "relaxed_in": "r²SCAN", "starting_structure": "a calculated one from the Alexandria database"}, "values": {"is_altermagnet": false, "largest_spin_moment_within_a_sphere_μB": 3.85}, "ground_state": {"method": "r²SCAN", "program": "dft", "energy_above_hull_meV_per_atom": 10, "magnetic_order": "antiferromagnetic"}, "notes_on_the_results": {"notes": ["In the calculated order, spins are parallel out to 6.68 Å, and opposed in all of the Mn–Mn pairs at 6.77 Å and in all at 7.31 Å. The real crystal's pattern can be another.", "It isn't an altermagnet, since a translation takes one spin's atoms to the other's, which makes the two spins' bands the same at every k-point. None of the orders that were searched is one."]}}